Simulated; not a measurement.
{"formula": "Ag2CdSnS4", "space_group": "I-42m", "property": "Seebeck coefficient against doping and temperature", "of": {"carriers": "electrons"}, "method": {"name": "Boltzmann equation at a constant relaxation time, on r²SCAN's bands with spin–orbit coupling and without rVV10", "program": "The DFT code and BoltzTraP2 26.3.1", "known_error": "In our tests on 18 doped crystals with gaps under 1 eV in r²SCAN, it missed 76 measured coefficients by 24 μV/K in the median, and nine in ten by under 100."}, "notes": ["BoltzTraP2 interpolated the bands from 127 k-points that symmetry leaves distinct, and misses further points near the edges by about 1 meV.", "Each mass is that of one parabolic band with as many electrons and the same conductivity or Seebeck coefficient. Those are of the electrons alone, and count the undoped crystal's own among them.", "The values without an axis are for grains of all orientations side by side.", "While one sign of carrier conducts, the coefficient depends on how the relaxation time changes with energy, and not on its length. The second set of values has scattering in proportion to the density of states, which in doped crystals missed measurements by more, nearly always falling short, and sometimes had the wrong sign.", "The highest power factor is sought among the dopings of 10¹⁷ to 10²¹ per cm³ that give the coefficient the carriers' own sign, and leave the Fermi level within 0.5 eV of the gap.", "Doping only moves the Fermi level in the static crystal's bands, which is crude at 10²¹ per cm³. Phonon drag and polarons are left out, and whether the crystal can be so doped or so heated isn't calculated.", "The remaining notes are on the crystal's structure and ground state.", "r²SCAN+rVV10 puts Cu's and Ag's filled d levels too high, so such a compound's gap is typically 0.6 to 1.1 eV too narrow, and can close."], "caution": "Some of these results are doubtful; see the notes after them.", "structure": {"cell": {"a": 5.705, "c": 11.887}, "sites": [["Ag", "4d", 0, 0.5, 0.25], ["Cd", "2a", 0, 0, 0], ["Sn", "2b", 0, 0, 0.5], ["S", "8i", 0.24, 0.24, 0.3784]], "relaxed_in": "r²SCAN+rVV10", "starting_structure": "a calculated one from the Alexandria database"}, "values": {"net_doping_per_cm3": [1e+18, 1e+19, 1e+20, 1e+21], "seebeck_coefficient_microvolt_per_K": {"300 K": [-241, -89, -27, null], "600 K": [-335, -158, -55, null], "900 K": [-303, -210, -82, null]}, "seebeck_coefficient_with_scattering_by_density_of_states_microvolt_per_K": {"300 K": [-186, -47, -4, null], "600 K": [-271, -99, -10, null], "900 K": [-288, -141, -20, null]}, "seebeck_coefficient_by_axis_microvolt_per_K": {"a": {"300 K": [-240, -88, -27, null], "600 K": [-334, -157, -54, null], "900 K": [-301, -208, -81, null]}, "c": {"300 K": [-242, -90, -28, null], "600 K": [-337, -161, -56, null], "900 K": [-308, -212, -84, null]}}, "conductivity_over_relaxation_time_1e18_per_ohm_m_s": {"300 K": [0.19, 1.6, 10, null], "600 K": [0.16, 1.5, 10, null], "900 K": [0.23, 1.4, 9.7, null]}, "conductivity_over_relaxation_time_by_axis_1e18_per_ohm_m_s": {"a": {"300 K": [0.2, 1.7, 11, null], "600 K": [0.17, 1.6, 10, null], "900 K": [0.24, 1.4, 9.9, null]}, "c": {"300 K": [0.17, 1.5, 9.7, null], "600 K": [0.15, 1.4, 9.5, null], "900 K": [0.21, 1.3, 9.1, null]}}, "undoped_seebeck_coefficient_microvolt_per_K": {"600 K": -383, "900 K": -254}, "undoped_seebeck_coefficient_with_scattering_by_density_of_states_microvolt_per_K": {"600 K": -515, "900 K": -330}, "undoped_seebeck_coefficient_by_axis_microvolt_per_K": {"a": {"600 K": -385, "900 K": -250}, "c": {"600 K": -377, "900 K": -262}}, "undoped_conductivity_over_relaxation_time_1e18_per_ohm_m_s": {"600 K": 0.01, "900 K": 0.15}, "undoped_conductivity_over_relaxation_time_by_axis_1e18_per_ohm_m_s": {"a": {"600 K": 0.011, "900 K": 0.16}, "c": {"600 K": 0.0093, "900 K": 0.14}}, "undoped_carriers_of_each_sign_per_cm3": {"600 K": 5.4e+16, "900 K": 9.2e+17}, "fermi_level_above_the_conduction_band_bottom_eV": {"300 K": [0.0, 0.11, 0.4, null], "600 K": [-0.07, 0.08, 0.38, null], "900 K": [-0.13, 0.04, 0.37, null]}, "conductivity_mass_in_electron_masses": {"300 K": [0.15, 0.17, 0.27, null], "600 K": [0.17, 0.19, 0.28, null], "900 K": [0.2, 0.21, 0.29, null]}, "seebeck_mass_in_electron_masses": {"300 K": [0.14, 0.15, 0.2, null], "600 K": [0.15, 0.15, 0.2, null], "900 K": [0.16, 0.16, 0.2, null]}, "highest_power_factor_over_relaxation_time_1e10_W_per_m_K2_s": {"300 K": 1.4, "600 K": 3.8, "900 K": 7.0}, "doping_at_that_power_factor_per_cm3": {"300 K": 4e+18, "600 K": 2e+19, "900 K": 3e+19}, "seebeck_coefficient_at_that_power_factor_microvolt_per_K": {"300 K": -135, "600 K": -132, "900 K": -131}, "gap_of_these_bands_eV": 0.63}, "ground_state": {"method": "r²SCAN+rVV10", "program": "dft", "energy_above_hull_meV_per_atom": 13, "magnetic_order": "none"}, "notes_on_the_results": {"notes": ["The undoped crystal's own electrons and holes change the coefficient by 10 μV/K or more up to 10¹⁸ per cm³ at 900 K, and the second set's often at heavier doping and lower temperature too. Those values hang on the gap, and on giving electrons and holes the same relaxation time. r²SCAN usually makes a gap too narrow. HSE06 gives these bands a gap of 1.31 eV.", "The bands have a gap of 0.63 eV, against a gap of 0.65 eV without spin–orbit coupling.", "Within 0.3 eV of their bottom, the conduction bands have minima at Γ (one valley).", "The undoped values hang on the gap, and the coefficient above all on the assumption that electrons and holes have the same relaxation time. At 600 K they hold only for a perfect crystal, since a real one's defects can outnumber so few carriers. At 300 K the gap is too wide for the sums to give them.", "A null Seebeck coefficient at one doping is where the Fermi level would lie over 0.5 eV beyond the gap, which wasn't calculated.", "The remaining notes are on the crystal's structure and ground state.", "Another structure of this formula, one from OQMD in space group Pc, lies 7 meV per atom below the crystal."]}, "run_times": {"this_property": ["r²SCAN single point, 2 runs (8 atoms): 8 s (75 k-points) and 12 s (200 k-points) on 4 vCPUs (AMD EPYC).", "r²SCAN single point with band energies, 2 runs (8 atoms, 147 k-points): 12 s (bands at 3 k-points) and 25 s (bands at 70 k-points) on 4 vCPUs (AMD EPYC).", "r²SCAN+SOC single point with band energies, 4 runs (8 atoms, 5×5×5 k-mesh): from 12 s (bands at 12 k-points) to 24 s (bands at 77 k-points) on 16 vCPUs (AMD EPYC), summing to 68 s.", "BoltzTraP2, band interpolation and Boltzmann transport (8 atoms, 10 bands, 127 irreducible k-points): 8 s on 4 vCPUs (AMD EPYC).", "BoltzTraP2, band interpolation and search for valleys (8 atoms, 10 bands, 127 irreducible k-points): 8 s on 4 vCPUs (AMD EPYC).", "Together these used 23 vCPU-minutes."]}}